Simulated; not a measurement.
{"formula": "Ti3NiPd3As4", "space_group": "Pm", "property": "electric field gradients and quadrupole couplings", "method": {"name": "r²SCAN", "program": "our DFT code", "known_error": "In our tests on 74 crystals, 83 quadrupole couplings of various elements lay typically 10% from the measured ones, and within 25% four times in five, though small ones can be far off."}, "notes": ["The gradients are for atoms at rest. Vzz is the tensor's principal value of largest size. A coupling is the size of eQVzz/h, for the isotope's tabulated quadrupole moment Q (Stone, IAEA, INDC(NDS)-0833, 2021). A site's number counts its element's sites in the structure's order.", "The gradient at Ni is less sure than the known error says. In our repeats of gradients over 0.3 × 10²¹ V/m² that passed our other checks, our DFT code's and VASP's sizes differed by over a quarter at 17 of 48 sites of Ni and 12 of 44 of Ir, against 4% of all others."], "caution": "Some of these results are doubtful; see the notes after them.", "values": {"sites": {"Ti1": {"Vzz_1e21_V_per_m2": -2.85, "asymmetry": 0.11, "isotope": "49Ti", "quadrupole_coupling_size_MHz": 17.0, "highest_NQR_line_MHz": 3.64}, "Ti2": {"Vzz_1e21_V_per_m2": -1.52, "asymmetry": 0.37, "isotope": "49Ti", "quadrupole_coupling_size_MHz": 9.09, "highest_NQR_line_MHz": 1.92}, "Ti3": {"Vzz_1e21_V_per_m2": -2.5, "asymmetry": 0.97, "isotope": "49Ti", "quadrupole_coupling_size_MHz": 14.9, "highest_NQR_line_MHz": 2.87}, "Ni": {"Vzz_1e21_V_per_m2": -2.05, "asymmetry": 0.91, "isotope": "61Ni", "quadrupole_coupling_size_MHz": 8.04, "highest_NQR_line_MHz": 4.54}, "Pd1": {"Vzz_1e21_V_per_m2": null}, "Pd2": {"Vzz_1e21_V_per_m2": null}, "Pd3": {"Vzz_1e21_V_per_m2": null}, "As1": {"Vzz_1e21_V_per_m2": 2.77, "asymmetry": 0.32, "Vzz_axis": "along a (towards a neighbouring Pd)", "isotope": "75As", "quadrupole_coupling_size_MHz": 20.8, "highest_NQR_line_MHz": 10.6}, "As2": {"Vzz_1e21_V_per_m2": -12.9, "asymmetry": 0.64, "Vzz_axis": "towards a neighbouring Ti", "isotope": "75As", "quadrupole_coupling_size_MHz": 97.3, "highest_NQR_line_MHz": 51.8}, "As3": {"Vzz_1e21_V_per_m2": 9.56, "asymmetry": 0.61, "Vzz_axis": "along c (towards a neighbouring Pd)", "isotope": "75As", "quadrupole_coupling_size_MHz": 71.9, "highest_NQR_line_MHz": 38.1}, "As4": {"Vzz_1e21_V_per_m2": 4.23, "asymmetry": 0.11, "Vzz_axis": "at 28° to its shortest bond (to Pd)", "isotope": "75As", "quadrupole_coupling_size_MHz": 31.8, "highest_NQR_line_MHz": 16.0}}}, "structure": {"cell": {"a": 6.367, "b": 3.784, "c": 7.365, "beta": 90.36}, "sites": [["Ti", "1a", 0, 0, 0], ["Ti", "1a", 0.4912, 0, 0.1345], ["Ti", "1b", 0.5707, 0.5, 0.513], ["Ni", "1a", 0.4041, 0, 0.7653], ["Pd", "1a", 0.9002, 0, 0.3866], ["Pd", "1b", 0.1924, 0.5, 0.252], ["Pd", "1b", 0.658, 0.5, 0.883], ["As", "1a", 0.2999, 0, 0.4595], ["As", "1a", 0.8026, 0, 0.7026], ["As", "1b", 0.2596, 0.5, 0.9131], ["As", "1b", 0.7744, 0.5, 0.1986]], "relaxed_in": "r²SCAN", "starting_structure": "a calculated one from the Open Quantum Materials Database"}, "ground_state": {"method": "r²SCAN", "program": "our DFT code", "energy_above_hull_meV_per_atom": 15, "magnetic_order": "none"}, "notes_on_the_results": {"notes": ["In 10²¹ V/m², Vzz comes out as −3.17 (asymmetry 0.25) at Pd1, +0.97 (asymmetry 0.57) at Pd2 and +2.07 (asymmetry 0.90) at Pd3. That isn't given as a value, since it's what is left of large parts that cancel, on which our codes have disagreed.", "By Löwdin's projections, As2's p orbital along the axis of Vzz holds 1.35 electrons, and the two across it 1.23 each on average; As3's p orbital along the axis of Vzz holds 1.23 electrons, and the two across it 1.32 each on average; As4's p orbital along the axis of Vzz holds 1.29 electrons, and the two across it 1.32 each on average. These counts move charge from anions to cations, so they compare only between sites with like neighbours, and to about 0.03 electron. In our tests an imbalance of under 0.2 electron followed the gradient poorly.", "At Ti1, Ti2, Ti3 and Ni, a coarser mesh of k-points may change the gradient by up to a quarter, or by 0.04 × 10²¹ V/m² where it is small.", "Where the asymmetry is near 1, Vzz's sign and axis say little."]}, "run_times": {"this_property": ["Our DFT code, r²SCAN single point with electric field gradients, 2 runs (11 atoms): 33 s (480 k-points) and 81 s (1,008 k-points) on 16 vCPUs (Intel Xeon).", "Our DFT code, r²SCAN single point (11 atoms, 480 k-points): 56 s on 16 vCPUs (Intel Xeon).", "Together these used 45 vCPU-minutes."]}}